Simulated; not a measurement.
{"material": "Ba(110) on C-ended MoC(0001) (tungsten carbide structure)", "family": "metal films on conducting carbides and nitrides", "design": {"metal": "Ba(110)", "substrate": "MoC(0001):C"}, "interface": "Ba(110) on C-ended MoC(0001) (tungsten carbide structure)", "metal_structure": "bcc", "model": "A clean film on a clean face, at 0 K. It is strained to a common cell with at least six of its atoms to a layer, and never to a smaller one or a multiple of that, even where the two lattices match, so it usually meets the face at many different sites. The work of adhesion is the work to part them, or twice the metal's surface energy if that is less. The contact angle follows from it by the Young–Dupré equation.", "method": "r²SCAN+rVV10 with PAW at 450 eV, in the DFT code. The learned potential PET-MAD searched for the face's reconstruction and the film's placing, and DFT relaxed the lowest that it found, with the ceramic's lower half held and the film's outer layers rigid. There is no dipole correction. Each material's crystal and surface energy, and an insulator's band edges, were calculated once beforehand, and aren't among this design's timed runs.", "check_against_measurements": {"summary": "The work of adhesion was compared with published wetting, mostly read at second hand (Samsonov 1980, Xiao 1996, Nicholas 1998, Frage 2002, and others). Nearly all is of liquid drops, whose works were divided by 0.78, the median ratio of the liquids' measured tensions to the calculated surface energies. Only six pairs on these crystals were scored, too few for a verdict. Changes between Ag, Cu, Co and Ni on TiN were 0.89 J/m² off, against 1.68 for predicting none. The one change of substrate was 2.7 J/m² off, against a single doubtful angle for Co on ZrN, so the least change is supported only for a change of metal. On TiN and TiC, Ag, Cu, Co and Sn came out 0.5 to 1.2 J/m² too high. Pairs that reacted in the laboratory or were disputed were left out, though some are allowed here, such as Co on TiC. The angle was not scored, and the height is unchecked. Those six are all on the rock salt structure. Two that were found later, Cu on Mo₂C and Ag on Ti₂SnC, were missed by 0.1 and 0.2 J/m². The second was calculated to wet fully, so its value is just twice silver's surface energy. The other structures are unchecked, as are films of Sb, Bi and compounds.", "properties": {"work of adhesion": {"bar": "missed, with an error in a change of 1.30 J/m² where at most 0.45 was allowed, on 4 independent changes where 8 were needed", "least_change_taken_as_resolved": "1.5 J/m²"}}}, "warnings": ["This face's ending names its highest atoms, or an ionic crystal's highest cation, which needn't make up its whole outer plane."], "work_of_adhesion_J_per_m2": 0.8, "work_to_part_J_per_m2": 3.29, "work_to_part_before_sides_relax_J_per_m2": 3.58, "work_to_part_by_PET_MAD_J_per_m2": 3.85, "given_back_as_sides_relax_J_per_m2": {"film": 0.16, "ceramic": 0.12}, "contact_angle_degrees": 0, "metal_surface_energy_J_per_m2": 0.4, "ceramic_surface_energy_mean_of_both_faces_J_per_m2": 5.04, "first_layer_above_highest_ceramic_atom_angstrom": 2.01, "first_layer_to_nearest_ceramic_atom": {"Ba–Mo": {"least_angstrom": 3.34, "mean_angstrom": 3.46, "film_atoms": 7, "film_atoms_near_the_least": 7, "near_means_within_angstrom": 0.35}, "Ba–C": {"least_angstrom": 2.51, "mean_angstrom": 2.56, "film_atoms": 7, "film_atoms_near_the_least": 7, "near_means_within_angstrom": 0.35}}, "in_the_top_angstrom_of_a_cell_of_the_bare_face": "1 C", "area_angstrom2": 124.3, "film_principal_strains": [0.0048, -0.0037], "angle_as_laid_between_film_shortest_in_plane_bond_and_face_shortest_repeat_degrees": 24.5, "k_mesh": [5, 1, 1], "crystals": ["MoC is indexed in P-6m2, with a = 2.906 Å, c = 2.815 Å, as DFT relaxed it. It started from the Materials Project's entry mp-2305, which PET-MAD relaxed first."], "structure_relaxed_by_PET_MAD": {"cell_angstrom": [[0.0, 5.033, 0.0], [-24.701, 2.517, 0.0], [0.0, 0.0, 30.979]], "elements": ["Mo", "Mo", "Mo", "Mo", "Mo", "Mo", "Mo", "Mo", "Mo", "Mo", "Mo", "Mo", "Mo", "Mo", "Mo", "Mo", "Mo", "C", "C", "C", "C", "C", "C", "C", "C", "C", "C", "C", "C", "C", "C", "C", "C", "C", "Mo", "Mo", "Mo", "Mo", "Mo", "Mo", "Mo", "Mo", "Mo", "Mo", "Mo", "Mo", "Mo", "Mo", "Mo", "Mo", "Mo", "C", "C", "C", "C", "C", "C", "C", "C", "C", "C", "C", "C", "C", "C", "C", "C", "C", "Mo", "Mo", "Mo", "Mo", "Mo", "Mo", "Mo", "Mo", "Mo", "Mo", "Mo", "Mo", "Mo", "Mo", "Mo", "Mo", "Mo", "C", "C", "C", "C", "C", "C", "C", "C", "C", "C", "C", "C", "C", "C", "C", "C", "C", "Ba", "Ba", "Ba", "Ba", "Ba", "Ba", "Ba", "Ba", "Ba", "Ba", "Ba", "Ba", "Ba", "Ba", "Ba", "Ba", "Ba", "Ba", "Ba", "Ba", "Ba", "Ba", "Ba", "Ba", "Ba", "Ba", "Ba", "Ba"], "positions_angstrom": [[-21.794, 2.517, 5.5], [-23.248, 5.034, 5.5], [-18.888, 2.517, 5.5], [-20.342, 5.034, 5.5], [-15.983, 2.517, 5.5], [-17.436, 5.034, 5.5], [-13.077, 2.517, 5.5], [-14.53, 5.034, 5.5], [-10.171, 2.517, 5.5], [-11.624, 5.034, 5.5], [-7.265, 2.517, 5.5], [-8.718, 5.034, 5.5], [-4.359, 2.517, 5.5], [-5.812, 5.034, 5.5], [0.0, 0.0, 5.5], [-1.453, 2.517, 5.5], [-2.906, 5.034, 5.5], [-21.795, 4.194, 6.826], [-23.248, 6.711, 6.826], [-18.889, 4.194, 6.826], [-20.342, 6.711, 6.826], [-15.983, 4.194, 6.826], [-17.436, 6.711, 6.826], [-13.077, 4.194, 6.826], [-14.53, 1.678, 6.826], [-10.171, 4.194, 6.826], [-11.624, 1.678, 6.826], [-7.265, 4.194, 6.826], [-8.718, 1.678, 6.826], [-4.359, 4.194, 6.826], [-5.812, 1.678, 6.826], [0.0, 1.678, 6.826], [-1.453, 4.194, 6.826], [-2.906, 1.678, 6.826], [-21.795, 2.517, 8.279], [-23.248, 5.033, 8.279], [-18.889, 2.517, 8.279], [-20.342, 5.033, 8.279], [-15.983, 2.517, 8.279], [-17.436, 5.033, 8.279], [-13.077, 2.517, 8.279], [-14.53, 5.033, 8.279], [-10.171, 2.517, 8.279], [-11.624, 5.033, 8.279], [-7.265, 2.517, 8.279], [-8.718, 5.033, 8.279], [-4.359, 2.517, 8.279], [-5.812, 5.033, 8.279], [0.0, 0.0, 8.279], [-1.453, 2.517, 8.279], [-2.906, 5.033, 8.279], [-21.794, 4.194, 9.627], [-23.247, 6.713, 9.635], [-18.888, 4.196, 9.65], [-20.346, 6.711, 9.637], [-15.984, 4.198, 9.649], [-17.435, 6.71, 9.625], [-13.078, 4.197, 9.631], [-14.527, 1.677, 9.633], [-10.174, 4.194, 9.632], [-11.622, 1.679, 9.629], [-7.265, 4.194, 9.628], [-8.716, 1.681, 9.651], [-4.355, 4.195, 9.634], [-5.813, 1.68, 9.651], [0.0, 1.678, 9.63], [-1.452, 4.197, 9.633], [-2.907, 1.678, 9.626], [-21.799, 2.507, 11.138], [-23.25, 5.036, 11.154], [-18.897, 2.524, 11.181], [-20.336, 5.033, 11.171], [-15.978, 2.531, 11.169], [-17.436, 5.026, 11.127], [-13.076, 2.517, 11.142], [-14.536, 5.038, 11.165], [-10.163, 2.519, 11.166], [-11.626, 5.032, 11.136], [-7.262, 2.511, 11.13], [-8.72, 5.047, 11.176], [-4.363, 2.519, 11.167], [-5.803, 5.044, 11.18], [0.002, 5.035, 11.163], [-1.449, 2.52, 11.149], [-2.898, 5.026, 11.136], [-21.818, 4.195, 12.29], [-23.228, 6.72, 12.329], [-18.875, 4.197, 12.386], [-20.351, 6.698, 12.344], [-16.014, 4.222, 12.378], [-17.426, 6.732, 12.273], [-13.058, 4.205, 12.304], [-14.525, 1.675, 12.323], [-10.177, 4.189, 12.323], [-11.642, 1.687, 12.298], [-7.266, 4.217, 12.281], [-8.689, 1.698, 12.386], [-4.344, 4.186, 12.331], [-5.823, 1.692, 12.386], [-24.701, 4.186, 12.317], [-1.468, 4.205, 12.324], [-2.883, 1.68, 12.288], [-17.696, 5.554, 14.414], [-14.331, 8.351, 14.342], [-10.434, 5.805, 14.345], [-24.71, 5.845, 14.342], [-20.757, 8.296, 14.366], [-31.884, 5.495, 14.424], [-28.679, 8.304, 14.348], [-16.998, 8.179, 18.355], [-13.44, 5.707, 18.377], [-9.904, 3.189, 18.434], [-23.966, 8.228, 18.395], [-20.459, 5.701, 18.448], [-31.108, 8.18, 18.435], [-27.546, 5.702, 18.373], [-17.017, 5.699, 21.937], [-13.488, 8.216, 21.937], [-9.959, 5.699, 21.937], [-24.074, 5.699, 21.937], [-20.545, 8.216, 21.937], [-31.131, 5.699, 21.937], [-27.602, 8.216, 21.937], [-17.016, 8.216, 25.479], [-13.488, 5.699, 25.479], [-9.959, 3.182, 25.479], [-24.074, 8.216, 25.479], [-20.545, 5.699, 25.479], [-31.131, 8.216, 25.479], [-27.602, 5.699, 25.479]]}, "structure_relaxed_by_DFT": {"cell_angstrom": [[0.0, 5.033, 0.0], [-24.701, 2.517, 0.0], [0.0, 0.0, 30.979]], "elements": ["Mo", "Mo", "Mo", "Mo", "Mo", "Mo", "Mo", "Mo", "Mo", "Mo", "Mo", "Mo", "Mo", "Mo", "Mo", "Mo", "Mo", "C", "C", "C", "C", "C", "C", "C", "C", "C", "C", "C", "C", "C", "C", "C", "C", "C", "Mo", "Mo", "Mo", "Mo", "Mo", "Mo", "Mo", "Mo", "Mo", "Mo", "Mo", "Mo", "Mo", "Mo", "Mo", "Mo", "Mo", "C", "C", "C", "C", "C", "C", "C", "C", "C", "C", "C", "C", "C", "C", "C", "C", "C", "Mo", "Mo", "Mo", "Mo", "Mo", "Mo", "Mo", "Mo", "Mo", "Mo", "Mo", "Mo", "Mo", "Mo", "Mo", "Mo", "Mo", "C", "C", "C", "C", "C", "C", "C", "C", "C", "C", "C", "C", "C", "C", "C", "C", "C", "Ba", "Ba", "Ba", "Ba", "Ba", "Ba", "Ba", "Ba", "Ba", "Ba", "Ba", "Ba", "Ba", "Ba", "Ba", "Ba", "Ba", "Ba", "Ba", "Ba", "Ba", "Ba", "Ba", "Ba", "Ba", "Ba", "Ba", "Ba"], "positions_angstrom": [[-21.794, 2.517, 5.5], [-23.248, 5.034, 5.5], [-18.888, 2.517, 5.5], [-20.342, 5.034, 5.5], [-15.983, 2.517, 5.5], [-17.436, 5.034, 5.5], [-13.077, 2.517, 5.5], [-14.53, 5.034, 5.5], [-10.171, 2.517, 5.5], [-11.624, 5.034, 5.5], [-7.265, 2.517, 5.5], [-8.718, 5.034, 5.5], [-4.359, 2.517, 5.5], [-5.812, 5.034, 5.5], [0.0, 0.0, 5.5], [-1.453, 2.517, 5.5], [-2.906, 5.034, 5.5], [-21.795, 4.194, 6.826], [-23.248, 6.711, 6.826], [-18.889, 4.194, 6.826], [-20.342, 6.711, 6.826], [-15.983, 4.194, 6.826], [-17.436, 6.711, 6.826], [-13.077, 4.194, 6.826], [-14.53, 1.678, 6.826], [-10.171, 4.194, 6.826], [-11.624, 1.678, 6.826], [-7.265, 4.194, 6.826], [-8.718, 1.678, 6.826], [-4.359, 4.194, 6.826], [-5.812, 1.678, 6.826], [0.0, 1.678, 6.826], [-1.453, 4.194, 6.826], [-2.906, 1.678, 6.826], [-21.795, 2.517, 8.279], [-23.248, 5.033, 8.279], [-18.889, 2.517, 8.279], [-20.342, 5.033, 8.279], [-15.983, 2.517, 8.279], [-17.436, 5.033, 8.279], [-13.077, 2.517, 8.279], [-14.53, 5.033, 8.279], [-10.171, 2.517, 8.279], [-11.624, 5.033, 8.279], [-7.265, 2.517, 8.279], [-8.718, 5.033, 8.279], [-4.359, 2.517, 8.279], [-5.812, 5.033, 8.279], [0.0, 0.0, 8.279], [-1.453, 2.517, 8.279], [-2.906, 5.033, 8.279], [-21.797, 4.196, 9.624], [-23.246, 6.714, 9.626], [-18.888, 4.192, 9.632], [-20.342, 6.708, 9.631], [-15.981, 4.192, 9.632], [-17.435, 6.716, 9.623], [-13.074, 4.198, 9.624], [-14.527, 1.675, 9.63], [-10.17, 4.192, 9.63], [-11.623, 1.681, 9.624], [-7.264, 4.199, 9.622], [-8.717, 1.677, 9.631], [-4.355, 4.191, 9.632], [-5.809, 1.675, 9.631], [0.002, 1.674, 9.625], [-1.451, 4.197, 9.628], [-2.9, 1.68, 9.623], [-21.795, 2.515, 11.125], [-23.251, 5.037, 11.134], [-18.892, 2.531, 11.165], [-20.333, 5.037, 11.154], [-15.976, 2.533, 11.164], [-17.436, 5.027, 11.112], [-13.077, 2.517, 11.121], [-14.533, 5.035, 11.154], [-10.163, 2.519, 11.155], [-11.618, 5.035, 11.124], [-7.261, 2.509, 11.111], [-8.72, 5.05, 11.16], [-4.363, 2.52, 11.154], [-5.804, 5.046, 11.167], [0.001, 5.032, 11.146], [-1.446, 2.521, 11.135], [-2.903, 5.03, 11.123], [-21.822, 4.216, 12.247], [-23.212, 6.734, 12.28], [-18.857, 4.201, 12.339], [-20.345, 6.68, 12.295], [-16.016, 4.21, 12.345], [-17.431, 6.716, 12.229], [-13.044, 4.22, 12.256], [-14.527, 1.651, 12.293], [-10.172, 4.169, 12.291], [-11.657, 1.705, 12.26], [-7.274, 4.197, 12.227], [-8.678, 1.698, 12.34], [-4.357, 4.159, 12.302], [-5.836, 1.676, 12.338], [-24.701, 4.17, 12.27], [-1.493, 4.219, 12.287], [-2.878, 1.696, 12.243], [-17.435, 5.458, 14.421], [-14.253, 8.335, 14.325], [-10.389, 5.835, 14.324], [-24.683, 5.862, 14.32], [-20.655, 8.331, 14.329], [-31.822, 5.486, 14.415], [-28.677, 8.318, 14.33], [-17.071, 8.184, 18.444], [-13.562, 5.699, 18.394], [-10.033, 3.193, 18.422], [-24.136, 8.232, 18.412], [-20.596, 5.712, 18.411], [-31.225, 8.188, 18.46], [-27.693, 5.701, 18.38], [-17.013, 5.698, 21.977], [-13.484, 8.214, 21.977], [-9.955, 5.698, 21.977], [-24.07, 5.698, 21.977], [-20.541, 8.214, 21.977], [-31.127, 5.698, 21.977], [-27.598, 8.214, 21.977], [-17.012, 8.214, 25.519], [-13.484, 5.698, 25.519], [-9.955, 3.181, 25.519], [-24.07, 8.214, 25.519], [-20.541, 5.698, 25.519], [-31.127, 8.214, 25.519], [-27.598, 5.698, 25.519]]}, "work_of_adhesion_is_capped": "The calculated work to part is larger than the metal's own work of cohesion, so the work of adhesion is the latter. The work to part is the interface's, and a margin of under about 0.1 J/m² doesn't settle which would break first.", "run_times": ["search of a film's placings with PET-MAD (130 atoms): 180 s on 16 vCPUs (AMD EPYC).", "r²SCAN+rVV10 relaxation of a slab, 5 runs (28 to 130 atoms): 17 to 243 s each on 16 vCPUs (AMD EPYC, Intel Xeon)."]}